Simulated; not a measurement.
{"formula": "LaMnSi2", "space_group": "Pnma", "property": "orbital make-up of the electronic states", "method": {"name": "r²SCAN, with Löwdin's projections of the states", "program": "our DFT code", "known_error": "In our tests on 61 crystals, our DFT code and VASP agreed within 0.05 eV on a centre and 1 point on a share nine times in ten, but another choice of orbitals often changes a share by 10 to 60% of itself, and typically moves a centre by 0.1 eV, or by 0.3 for an early metal's d and 0.7 for a metal's p."}, "notes": ["Our DFT code projects the states on free atoms' orbitals, made orthogonal by Löwdin's method, and our own script averages over energy, so counts and shares are approximate.", "A shell's centre is the mean energy of the middle 80% of its filled states, over all its element's atoms, and its marks are the means around their 10% and 90% points. Its count includes its share of the bonds, so a formally empty shell has one too.", "Energies are from the Fermi level, and states are counted down to −12 eV, or −17 for La 5d and Si 3p. A shell may have gaps between its marks, so its centre is a mean and needn't be a level. Weight in a distant band can pull a mark far out, and the centre too.", "Densities of states are of both spins, and are converged to about 5%, except beside narrow peaks and in dips. Those at the Fermi level are averaged over about 0.1 eV, so beside a steep edge they take in its tail.", "The rest of the states lies in shells that aren't named, such as most elements' outer s, or in no orbital, as between the atoms. Most metals' empty p shells aren't projected on, so their neighbours' counts and shares take in part of that weight.", "The d shell of La is wide enough to take in part of the neighbours' states, so its weight in the filled states and at the Fermi level can be too high.", "The f shell of La is empty in the free atom, so its count is mixed in from other states, and its weight in the filled states and at the Fermi level depends much on the projection.", "The remaining notes are on the crystal's structure and ground state.", "r²SCAN can give a metal moments that are too large, or that the real one lacks, and can choose the wrong order."], "caution": "The crystal's structure or ground state is in some doubt; see the notes after the results.", "values": {"filled_shells": {"La 5d": {"electrons_per_atom": 2.4, "centre_eV": -2.64, "lower_mark_eV": -7.8, "upper_mark_eV": -0.5}, "La 4f": {"electrons_per_atom": 0.2, "centre_eV": -1.84, "lower_mark_eV": -5.5, "upper_mark_eV": -0.3}, "Mn 3d": {"electrons_per_atom": 5.7, "centre_eV": -2.76, "lower_mark_eV": -4.3, "upper_mark_eV": -0.8}, "Si 3p": {"electrons_per_atom": 3.0, "centre_eV": -3.32, "lower_mark_eV": -7.4, "upper_mark_eV": -1.1}}, "states_at_the_fermi_level_per_eV_per_atom": 0.43, "mean_states_per_eV_per_atom_in_ranges_from_the_fermi_level": {"−1.5 to 0 eV": 0.5, "−0.3 to 0 eV": 0.4, "0 to 0.3 eV": 0.54, "0 to 1.5 eV": 0.57}, "shares_at_the_fermi_level_percent": {"Mn 3d": 38, "La 5d": 28, "Si 3p": 20, "La 4f": 4, "the rest": 11}, "states_at_the_fermi_level_per_eV_per_atom_of_its_element": {"La 5d": 0.48, "La 4f": 0.072, "Mn 3d": 0.66, "Si 3p": 0.17}}, "structure": {"cell": {"a": 7.554, "b": 3.971, "c": 10.485}, "sites": [["La", "4c", 0.1365, 0.25, 0.1286], ["Mn", "4c", 0.4966, 0.25, 0.896], ["Si", "4c", 0.1759, 0.25, 0.8167], ["Si", "4c", 0.2119, 0.25, 0.4299]], "relaxed_in": "r²SCAN", "starting_structure": "a calculated one from the Alexandria database"}, "ground_state": {"method": "r²SCAN", "program": "our DFT code", "energy_above_hull_meV_per_atom": 28, "magnetic_order": "antiferromagnetic"}, "notes_on_the_results": {"notes": ["Within 1.5 eV of the Fermi level the density of states, per eV and atom and averaged over about 0.1 eV, is highest (0.85) at the upper end of that range. Within 1.5 eV of the Fermi level it is lowest (0.33) at −1.25 eV.", "The remaining notes are on the crystal's structure and ground state.", "Another structure of this formula, a measured one (COD 1518117) in space group Cmcm, lies 26 meV per atom below the crystal."]}, "run_times": {"this_property": ["Our DFT code, r²SCAN single point with density of states (16 atoms, 180 k-points, 1,071-point k-mesh for the density of states, spin-polarised): 2.9 min on 16 vCPUs (Intel Xeon)."]}}